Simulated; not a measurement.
{"formula": "NaHoSe2", "space_group": "R-3m", "property": "refractive index and optical absorption", "method": {"name": "r²SCAN+rVV10 by independent particles, moved to HSE06's gap, without excitons, local fields, phonons or spin–orbit coupling", "program": "our DFT code"}, "notes": ["The 4f electrons of Ho are held in the core, so every transition from or to them is missing, and the real crystal can absorb light below these onsets.", "The onsets share the error of HSE06's gap. In our tests on six semiconductors with 4f electrons in the core, HSE06's gap was narrower than the measured one, mostly an edge of absorption, by 0.35 eV on average and by up to 0.6.", "Coordinates of k are in the reciprocal axes of the conventional cell.", "The remaining notes are on the crystal's structure and ground state.", "Ho is calculated as trivalent, with its 4f electrons held in the core, so their moment and levels are left out. Its PAW file is pslibrary's, regenerated with an added f projector that was set by agreement with VASP.", "The gap in r²SCAN+rVV10 is usually too narrow, but the 4f levels that are left out, above all Pr's and Tb's, can really lie inside a wide gap, and make the real one narrower still."], "values": {"refractive_index_at_long_wavelengths": 2.35, "electronic_permittivity": 5.54, "refractive_index_at_589_nm": 2.5, "refractive_index_at_589_nm_by_polarisation": {"across c": 2.55, "along c": 2.38}, "birefringence_at_long_wavelengths": 0.129, "birefringence_at_589_nm": 0.172, "abbe_number": 12, "onset_of_direct_absorption_at_1_per_μm_eV": 3.71, "onset_above_band_gap_eV": 1.07, "onset_of_direct_absorption_at_10_per_μm_eV": 3.77, "direct_absorption_at_589_nm_per_μm": 0, "efficiency_of_an_ideal_solar_cell_0.5_μm_thick_by_direct_absorption_percent": 0.3}, "structure": {"cell": {"a": 4.085, "c": 20.578}, "sites": [["Na", "3a", 0, 0, 0], ["Ho", "3b", 0, 0, 0.5], ["Se", "6c", 0, 0, 0.2439]], "relaxed_in": "r²SCAN+rVV10", "starting_structure": "a calculated one from the Materials Project"}, "ground_state": {"method": "r²SCAN+rVV10", "program": "our DFT code", "energy_above_hull_meV_per_atom": 0, "magnetic_order_without_4f_moments": "none"}, "notes_on_the_results": {"notes": ["Every transition is moved up by 0.53 eV, which makes the least direct gap 3.71 eV, as in HSE06. The band gap in HSE06 is 2.64 eV, and without phonons nothing is absorbed between the two.", "The transition across r²SCAN+rVV10's least direct gap, at the zone-boundary point k = (0, 0.5, 1), is allowed: its Kane energy 2|p|²/m is 2.76 eV, as a mean over polarisations (4.1 across c and 0.00 along c). Another strong transition lies only 0.08 eV higher, and isn't counted.", "The polarisations' onsets lie close together: their spread, from where one reaches 1 per μm to where all do, is 0.04 eV.", "Up to 11 eV, the mean ε₂, smoothed, has peaks of 12 at 4.2 eV and 10 at 6.8 eV.", "Sunlight (AM1.5G) offers 4.6 mA/cm² above the band gap of 2.64 eV, of which a film 500 nm thick on a mirror, with no reflection at its front, absorbs 0.2 by direct transitions. With only the radiative loss of a perfect absorber with that gap, a film's efficiency would be 0.3%. With so indirect a gap a real film also absorbs with a phonon's help, as silicon does, and could be far more efficient."], "on_the_method": {"known_error": "We have no test with 4f electrons held in the core, and in our tests on 54 other crystals with direct gaps over 1.2 eV, it missed the refractive index measured below the gap by 3% on average."}}, "run_times": {"this_property": ["Our DFT code, HSE06 single point with band energies (4 atoms, 108 k-points, bands at 2 k-points): 19 s on 16 vCPUs (AMD EPYC).", "Our DFT code, r²SCAN+rVV10 single point with independent-particle optics, 2 runs (4 atoms, 196 k-points): 9 s (1 k-point for the optics, 14 empty bands) and 1.8 min (24 empty bands) on 4 vCPUs (AMD EPYC).", "Together these used 13 vCPU-minutes."]}}